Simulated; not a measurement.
{"formula": "Sc5Cr2C7", "space_group": "Cmmm", "property": "magnetic ground state among collinear orders", "method": {"name": "r²SCAN", "program": "dft", "known_error": "On metals of V to Ni other than oxides and halides in our tests, it told rightly whether a magnet has a net moment or is an antiferromagnet in 82 of 96, made strong magnets' net moments 14% too large on average, and gave moments to 13 of 22 that have no magnetic order. Its competing phases and elements may have used any of our builds. Put on one zero, their energies agreed within 0.13 meV per atom in nine of ten, but about one magnetic run in fifty ended in another state."}, "notes": ["The moments are spins alone, and a site's is that within a sphere whose radius is about 0.4 of its atom's shortest bond.", "A label such as C2 counts that element's sites, in the structure's order.", "r²SCAN puts the magnetic metals Cr, Fe and Co too low in energy beside many of their compounds, so one that has been made can seem unstable, most of all where that element is among its competing phases.", "Plain r²SCAN's moments in the antiferromagnetic metals that we tested were about right where the measured ones are large, but 1 to 2 μB too high where those are about 2 μB or less. Plain r²SCAN also gives moments, small or large, to many metals that have no magnetic order."], "caution": "Some of these results are doubtful; see the notes after them.", "structure": {"cell": {"a": 7.55, "b": 13.61, "c": 3.2}, "sites": [["Sc", "2a", 0, 0, 0], ["Sc", "8q", 0.2097, 0.3703, 0.5], ["Cr", "4i", 0, 0.2119, 0], ["C", "2b", 0.5, 0, 0], ["C", "4e", 0.25, 0.25, 0], ["C", "4g", 0.3225, 0, 0], ["C", "4j", 0, 0.1226, 0.5]], "relaxed_in": "r²SCAN", "starting_structure": "a guess, made by putting other elements into another crystal's structure, and relaxing or resizing it with learned potentials"}, "values": {"magnetic_order": "antiferromagnetic", "kind_of_order_is_decided_in_this_method": true, "net_moment_μB_per_formula_unit": 0.0, "site_moments_μB": {"Cr": [0.9, -0.9], "C2": [0.13, -0.13]}, "list_of_orders": [{"order": "the ground state's order (spins opposed in all of the Cr–Cr pairs at 3.19 Å, none at 3.91 Å and all at 5.75 Å)", "energy_meV_per_magnetic_atom": -37}, {"order": "spins opposed in all of the Cr–Cr pairs at 3.19 Å, none at 3.91 Å and none at 5.75 Å", "energy_meV_per_magnetic_atom": -37}, {"order": "spins opposed in half of the Cr–Cr pairs at 3.19 Å, none at 3.91 Å and all at 5.75 Å (0.6 μB on Cr)", "energy_meV_per_magnetic_atom": -11.6}, {"order": "spins opposed in none of the Cr–Cr pairs at 3.19 Å, none at 3.91 Å and all at 5.75 Å (0.5 μB on Cr)", "energy_meV_per_magnetic_atom": -5.3}, {"order": "parallel spins (0.3 μB on Cr)", "energy_meV_per_magnetic_atom": 0}]}, "ground_state": {"method": "r²SCAN", "program": "dft", "energy_above_hull_meV_per_atom": 19}, "notes_on_the_results": {"notes": ["By their coarse meshes of k-points, the list's energies can be several meV off.", "Spins are opposed in all of the Cr–Cr pairs at 3.20 Å and in none at 3.92 Å.", "This is the lowest state found from 21 collinear starts. The list's distances and energies, per Cr, are from rougher runs with fewer k-points, on the structure relaxed from parallel spins. With the two compared states relaxed and with the full k-points, this state lies 40 meV per Cr below parallel spins. The list leaves out further states, from +2.8 up."]}}